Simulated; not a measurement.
{"material": "amorphous SiO₂/largely crystalline HfO₂ with an oxide layer of 50% Al and 50% Dy", "family": "dipole layers between amorphous silica and largely crystalline hafnia", "design": {"dopant": "Al", "codopant": "Dy", "share": 50}, "added_cations_1e14_per_cm2": {"Al": 3.63, "Dy": 3.63}, "method": "Learned potentials made this structure. NEP89 quenched the two films, and PET-MAD relaxed them, and then, with every mass set to 25 u, melted the middle of the stack at 5000 K, held it at 3200 K for 4.5 ps, cooled it to 1400 K in 9 ps and then to 100 K, and relaxed it. r²SCAN in our DFT code at 500 eV (PAW, Γ point, dipole correction) then relaxed it for up to 12 steps, towards 0.12 eV/Å. Atoms tagged 0 stayed where the potentials put them, and those tagged 2 moved as one body. The undoped stacks' and crystalline oxides' values were calculated beforehand in our DFT code, with the same PAW files. A threshold shift is the vacuum step of a blank, which is the same stack with a layer of HfO₂, less this stack's. The learned potential is poor for open 4f shells, so it melted Y in place of Dy, and only the DFT relaxation tells the two apart. There Dy is trivalent, with its 4f electrons held in the core, so their levels are left out of the gap.", "check_against_measurements": "This method missed its check: for six elements, differences between mean shifts were 0.32 V off, where 0.25 was allowed and predicting no change gives 0.44. That supports a large change's direction, and not its size. The other quantities are unchecked. Measured with Al alone, in other stacks: +40 mV for each 10¹⁴/cm² (Suarez-Segovia et al., IEEE Electron Device Letters), and +0.12 V for 0.56 nm of its oxide (Zheng et al., IEEE Transactions on Electron Devices, 2022). Measured with Dy alone, in other stacks: about −0.25 V from a 1 nm cap, of which an unknown share reached the interface (Van Elshocht et al., Journal of Vacuum Science and Technology B 27, 209, 2009).", "limits": "There is no silicon channel, gate metal or fixed charge, and the layer was put at the interface by hand. The potentials have no explicit long-range electrostatics. PET-MAD's energies favour large dipoles more than r²SCAN's do, so it probably exaggerates differences between layers. The slab's free faces can set its gap. The melt's height is fixed by an assumed volume for each oxide, which the added thickness mostly repeats.", "note": "This is one small glass. Its step scatters from glass to glass by 0.6 to 1.2 V, depending on the layer, so only the mean of many is a prediction. A state's shares are as our DFT code divides it among the atoms, and another division would give other shares.", "caution": "Some of these results are doubtful; see the notes after them.", "zero_of_the_shifts": "The blank only adds HfO₂ to HfO₂, which should shift nothing, yet its vacuum step lies 0.26 ± 0.05 V from that of the stack with no layer, for an unknown cause. So the zero of these shifts is unsure by about that much, and those from the blank were mostly more negative than the measured ones. This layer's mean shift is negative from the blank and positive from the stack with no layer, so the calculation doesn't show which way it moves a threshold.", "threshold_shift_of_all_cells_V": {"mean": -0.203, "standard_error": 0.077, "cells": 127, "mean_from_the_stack_with_no_layer": 0.067}, "r2SCAN": {"vacuum_step_hafnia_less_silica_eV": -2.591, "slab_gap_eV": 3.581, "highest_filled_state_shares": {"Si": 0.01, "O": 0.95, "Hf": 0.0, "Dy": 0.03, "Al": 0.02}, "lowest_empty_state_shares": {"Si": 0.0, "O": 0.4, "Hf": 0.6, "Dy": 0.0, "Al": 0.0}, "threshold_shift_V": 0.286, "largest_force_left_eV_per_angstrom": 0.092, "dopants": {"Al": {"effective_coordination_number": 3.81, "oxygen_bond_angstrom": 1.769, "share_of_its_oxygens_on_Si": 0.43, "share_of_its_oxygens_on_Hf": 0.43}, "Dy": {"effective_coordination_number": 4.94, "oxygen_bond_angstrom": 2.238, "share_of_its_oxygens_on_Si": 0.33, "share_of_its_oxygens_on_Hf": 0.61}}, "Si_O_Si_bridges": 40, "oxygens_on_one_Si": 16, "O_O_bonds": 0}, "structure_from_the_learned_potentials": {"cell_angstrom": [10.5, 10.5, 29.0], "elements": "Si O Si Si Si O O Si O O Si O O O O O Si O Si O O O O Si O Si Si O O O O Si O O O Si Si Si O O O Si Si Si Si O Si O O O O O O Si O O Si O O O O O O O O O Si O O Si O O Hf Hf O O O O Hf O Hf O O O O O O O Hf O O O O Hf Hf O O O Hf Hf O O Hf Hf O O O Hf O O O O O O O Hf Hf O Hf O O O O O O O O Hf O Hf O Hf Hf O O Hf O Hf O Hf O Hf Hf O O Dy O Al O Dy O Dy O Al O O O O Al O O O Dy Al", "tags": "00010100000110000111010101100011010000111011011010101100001101001110101121222121112211121121222212212221221122112221221111221112121121122122111111111111111111111111", "positions_angstrom": [[4.517, 4.554, 6.286], [3.075, 4.313, 6.98], [4.161, 9.939, 6.304], [6.778, 8.301, 12.341], [8.043, 7.101, 6.369], [4.017, 0.576, 10.383], [4.951, 3.144, 5.63], [3.866, 0.668, 8.784], [1.1, 3.578, 8.646], [8.564, 9.489, 8.735], [5.426, 1.963, 6.647], [9.619, 0.066, 11.159], [10.196, 2.523, 12.594], [9.339, 2.092, 8.375], [1.422, 2.11, 6.539], [8.844, 5.83, 5.773], [1.598, 0.598, 7.12], [6.592, 9.606, 13.195], [3.228, 0.802, 11.822], [7.623, 8.706, 11.017], [9.036, 8.365, 6.431], [6.355, 5.016, 12.198], [6.899, 2.22, 7.212], [6.929, 5.621, 13.633], [2.257, 0.732, 8.598], [5.35, 5.971, 11.287], [9.018, 9.209, 10.383], [7.51, 6.721, 7.867], [4.508, 1.939, 8.001], [8.569, 0.456, 6.478], [3.864, 5.376, 11.497], [0.048, 7.058, 12.093], [5.689, 4.797, 7.393], [2.53, 4.802, 13.759], [2.621, 10.382, 6.084], [6.006, 6.187, 8.166], [9.541, 4.578, 6.488], [8.461, 1.982, 6.993], [5.543, 5.587, 14.562], [5.767, 5.953, 9.734], [10.046, 7.93, 10.766], [9.264, 9.726, 7.268], [2.418, 5.29, 12.19], [1.912, 7.649, 16.076], [1.624, 3.633, 7.093], [1.57, 0.839, 11.664], [0.066, 0.916, 12.246], [5.227, 0.574, 5.832], [5.436, 7.503, 11.82], [0.638, 4.596, 6.229], [1.489, 4.151, 11.503], [5.017, 7.252, 7.445], [10.35, 9.4, 16.194], [2.731, 1.708, 16.446], [9.304, 4.631, 8.122], [4.519, 5.859, 5.295], [5.155, 7.275, 5.818], [0.322, 10.137, 7.312], [7.474, 7.127, 13.277], [3.516, 10.041, 12.799], [6.736, 7.377, 5.434], [10.273, 7.97, 13.395], [4.384, 8.617, 5.397], [4.37, 9.854, 7.943], [1.659, 6.728, 12.019], [9.568, 3.675, 10.496], [10.412, 3.975, 11.827], [8.979, 3.137, 5.971], [10.4, 0.269, 13.771], [10.008, 3.449, 9.007], [3.742, 2.194, 12.428], [8.046, 4.866, 14.486], [3.725, 2.976, 22.184], [1.924, 6.589, 19.472], [8.968, 1.565, 21.699], [3.727, 1.604, 23.659], [1.978, 4.094, 21.882], [3.832, 0.262, 20.133], [0.226, 2.979, 22.18], [7.352, 2.534, 19.969], [5.409, 1.618, 19.569], [2.068, 8.923, 15.032], [5.474, 1.565, 21.698], [3.723, 6.864, 23.63], [0.115, 4.23, 16.179], [3.23, 3.347, 16.165], [8.966, 10.351, 18.281], [1.98, 9.35, 21.87], [5.379, 6.677, 19.479], [3.663, 5.47, 19.776], [7.226, 4.424, 23.703], [2.053, 5.246, 17.759], [3.722, 4.422, 23.705], [0.229, 8.234, 22.151], [5.474, 5.572, 23.268], [8.974, 4.091, 21.888], [5.925, 10.49, 18.6], [3.731, 9.66, 23.689], [8.978, 0.309, 23.276], [0.198, 9.219, 18.352], [5.473, 4.092, 21.893], [0.228, 4.424, 23.697], [7.228, 8.23, 22.155], [3.744, 4.023, 18.316], [0.225, 6.864, 23.622], [5.471, 6.819, 21.676], [3.695, 1.308, 17.758], [8.793, 6.472, 19.563], [5.483, 9.348, 21.873], [1.978, 6.824, 21.672], [1.924, 2.92, 18.425], [1.806, 7.833, 17.692], [7.223, 1.606, 23.66], [0.23, 9.661, 23.689], [0.227, 1.605, 23.65], [9.181, 1.365, 19.615], [3.73, 8.231, 22.152], [7.223, 6.864, 23.631], [0.167, 3.896, 18.233], [3.66, 8.036, 19.92], [6.954, 5.352, 19.758], [9.231, 2.406, 17.878], [8.97, 6.82, 21.673], [7.232, 9.661, 23.694], [0.185, 5.467, 19.563], [3.784, 2.813, 20.053], [0.321, 0.22, 19.878], [1.977, 5.572, 23.261], [0.357, 7.983, 19.997], [7.223, 2.978, 22.186], [0.089, 2.772, 20.07], [5.268, 6.935, 16.054], [8.975, 5.572, 23.263], [7.2, 7.231, 16.218], [7.208, 7.884, 19.902], [5.48, 0.31, 23.277], [1.981, 1.567, 21.697], [1.894, 4.923, 15.648], [8.978, 9.349, 21.871], [1.981, 0.31, 23.275], [5.24, 8.071, 17.906], [2.088, 1.277, 19.606], [4.007, 9.605, 18.54], [8.62, 4.886, 18.038], [5.037, 5.606, 17.619], [9.029, 6.016, 15.998], [4.942, 9.142, 15.342], [7.234, 3.932, 18.732], [6.02, 1.545, 14.571], [7.371, 8.996, 17.604], [2.054, 10.113, 18.326], [4.628, 2.937, 14.121], [7.671, 10.274, 15.867], [3.544, 9.876, 14.494], [3.359, 1.011, 15.132], [0.7, 6.688, 15.591], [9.935, 5.493, 12.31], [3.183, 6.694, 15.768], [6.356, 10.358, 14.722], [1.144, 1.503, 16.418], [5.702, 3.184, 18.221], [9.235, 7.594, 17.981], [9.509, 0.991, 16.054], [0.293, 9.205, 14.477]]}, "structure_after_r2SCAN": {"cell_angstrom": [10.5, 10.5, 29.0], "elements": "Si O Si Si Si O O Si O O Si O O O O O Si O Si O O O O Si O Si Si O O O O Si O O O Si Si Si O O O Si Si Si Si O Si O O O O O O Si O O Si O O O O O O O O O Si O O Si O O Hf Hf O O O O Hf O Hf O O O O O O O Hf O O O O Hf Hf O O O Hf Hf O O Hf Hf O O O Hf O O O O O O O Hf Hf O Hf O O O O O O O O Hf O Hf O Hf Hf O O Hf O Hf O Hf O Hf Hf O O Dy O Al O Dy O Dy O Al O O O O Al O O O Dy Al", "tags": "00010100000110000111010101100011010000111011011010101100001101001110101121222121112211121121222212212221221122112221221111221112121121122122111111111111111111111111", "positions_angstrom": [[4.517, 4.554, 6.286], [3.075, 4.313, 6.98], [4.161, 9.939, 6.304], [6.688, 8.419, 12.265], [8.043, 7.101, 6.369], [4.036, 0.636, 10.37], [4.951, 3.144, 5.63], [3.866, 0.668, 8.784], [1.1, 3.578, 8.646], [8.564, 9.489, 8.735], [5.426, 1.963, 6.647], [9.569, 0.191, 11.109], [10.169, 2.656, 12.593], [9.339, 2.092, 8.375], [1.422, 2.11, 6.539], [8.844, 5.83, 5.773], [1.598, 0.598, 7.12], [6.45, 9.672, 13.178], [3.172, 0.983, 11.723], [7.541, 8.889, 10.985], [9.036, 8.365, 6.431], [6.196, 5.08, 12.215], [6.899, 2.22, 7.212], [6.87, 5.753, 13.576], [2.257, 0.732, 8.598], [5.279, 6.062, 11.233], [8.96, 9.322, 10.363], [7.51, 6.721, 7.867], [4.508, 1.939, 8.001], [8.569, 0.456, 6.478], [3.765, 5.529, 11.314], [-0.036, 7.174, 12.06], [5.689, 4.797, 7.393], [2.558, 4.994, 13.611], [2.621, 10.382, 6.084], [6.006, 6.187, 8.166], [9.541, 4.578, 6.488], [8.461, 1.982, 6.993], [5.516, 5.791, 14.525], [5.807, 5.976, 9.734], [9.95, 8.034, 10.756], [9.264, 9.726, 7.268], [2.349, 5.446, 12.051], [1.981, 7.933, 15.936], [1.624, 3.633, 7.093], [1.518, 1.022, 11.528], [0.033, 1.066, 12.148], [5.227, 0.574, 5.832], [5.359, 7.6, 11.748], [0.638, 4.596, 6.229], [1.409, 4.293, 11.42], [5.017, 7.252, 7.445], [10.354, 9.709, 16.064], [2.762, 2.054, 16.281], [9.304, 4.631, 8.122], [4.519, 5.859, 5.295], [5.155, 7.275, 5.818], [0.322, 10.137, 7.312], [7.435, 7.225, 13.136], [3.436, 10.25, 12.73], [6.736, 7.377, 5.434], [10.189, 8.077, 13.379], [4.384, 8.617, 5.397], [4.37, 9.854, 7.943], [1.572, 6.875, 11.941], [9.519, 3.711, 10.48], [10.349, 4.091, 11.792], [8.979, 3.137, 5.971], [10.408, 0.413, 13.659], [10.008, 3.449, 9.007], [3.664, 2.41, 12.256], [8.014, 5.029, 14.413], [3.786, 3.324, 21.961], [1.978, 6.91, 19.281], [9.029, 1.913, 21.476], [3.788, 1.952, 23.435], [2.038, 4.442, 21.659], [3.893, 0.592, 19.903], [0.287, 3.328, 21.956], [7.404, 2.886, 19.745], [5.463, 1.942, 19.334], [2.064, 9.209, 14.909], [5.534, 1.914, 21.475], [3.783, 7.212, 23.406], [0.162, 4.543, 15.977], [3.278, 3.676, 15.998], [9.0, 10.68, 18.104], [2.041, 9.699, 21.647], [5.429, 7.009, 19.294], [3.715, 5.8, 19.601], [7.286, 4.773, 23.48], [2.097, 5.573, 17.584], [3.782, 4.77, 23.481], [0.289, 8.582, 21.927], [5.534, 5.92, 23.045], [9.034, 4.439, 21.664], [5.981, 10.813, 18.382], [3.792, 10.008, 23.465], [9.039, 0.658, 23.053], [0.249, 9.563, 18.164], [5.534, 4.44, 21.669], [0.288, 4.772, 23.474], [7.289, 8.579, 21.931], [3.799, 4.361, 18.128], [0.285, 7.212, 23.399], [5.532, 7.167, 21.453], [3.758, 1.646, 17.566], [8.844, 6.804, 19.349], [5.543, 9.697, 21.65], [2.038, 7.172, 21.449], [1.981, 3.25, 18.229], [1.907, 8.16, 17.539], [7.283, 1.954, 23.436], [0.29, 10.01, 23.465], [0.288, 1.953, 23.426], [9.222, 1.714, 19.389], [3.79, 8.58, 21.929], [7.283, 7.212, 23.408], [0.214, 4.229, 18.034], [3.728, 8.38, 19.722], [7.007, 5.682, 19.547], [9.285, 2.735, 17.652], [9.03, 7.168, 21.45], [7.293, 10.009, 23.47], [0.23, 5.806, 19.364], [3.843, 3.143, 19.843], [0.375, 0.577, 19.657], [2.038, 5.92, 23.038], [0.413, 8.322, 19.794], [7.283, 3.326, 21.962], [0.122, 3.127, 19.854], [5.303, 7.252, 15.909], [9.036, 5.92, 23.04], [7.24, 7.548, 16.015], [7.273, 8.223, 19.702], [5.541, 0.658, 23.054], [2.042, 1.916, 21.474], [1.936, 5.221, 15.48], [9.038, 9.697, 21.648], [2.041, 0.658, 23.051], [5.318, 8.382, 17.738], [2.152, 1.599, 19.388], [4.067, 9.928, 18.304], [8.675, 5.223, 17.828], [5.084, 5.937, 17.455], [9.06, 6.321, 15.774], [4.892, 9.514, 15.346], [7.275, 4.275, 18.503], [5.998, 1.805, 14.303], [7.432, 9.314, 17.399], [2.114, 10.451, 18.106], [4.614, 3.225, 13.884], [7.688, 10.621, 15.682], [3.519, 10.194, 14.416], [3.361, 1.357, 14.959], [0.746, 6.996, 15.496], [9.866, 5.605, 12.28], [3.235, 6.987, 15.574], [6.338, 10.648, 14.586], [1.178, 1.831, 16.265], [5.748, 3.521, 18.003], [9.285, 7.922, 17.78], [9.56, 1.3, 15.837], [0.278, 9.368, 14.377]]}, "notes_on_the_results": {"known_limit": "Where our DFT code holds a lanthanide's 4f shell in the core, it uses pslibrary's PAW files with an added f projector. That projector was set by agreement with VASP, so a repeat in VASP isn't wholly independent. "}, "run_times": ["melt and quench of 2 cells with the learned potential PET-MAD, 64 runs (164 atoms): 2,225 to 6,183 s each on 4 vCPUs (AMD EPYC, Intel Xeon).", "r²SCAN relaxation in our DFT code, 128 runs (164 atoms): 113 to 864 s each on 16 vCPUs (AMD EPYC, Intel Xeon).", "HSE06 single point in our DFT code, 4 runs (164 atoms): 510 to 821 s each on 16 vCPUs (AMD EPYC, Intel Xeon)."]}